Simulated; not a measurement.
{"formula": "AgPdSn2F11", "space_group": "C2/m", "property": "electric field gradients and quadrupole couplings", "method": {"name": "r²SCAN", "program": "dft", "known_error": "In our tests on 74 crystals, none a known magnet or with a U, 83 quadrupole couplings lay typically 10% from the measured ones, but small ones can be far off, and in four salts with nearly degenerate d orbitals Fe's Mössbauer splittings were mostly 1.6 to 3 times too large."}, "notes": ["The gradients are for atoms at rest. Vzz is the tensor's principal value of largest size. A site's number counts its element's sites in the structure's order.", "Spin–orbit coupling is left out, which can move the gradients at and beside Sn. In our tests it moved some heavy elements' by next to nothing, and Bi's in Bi₂Se₃ by over half.", "The gradients are those of the magnetic state, whose order, uneven filling of the orbitals or slight distortion can give a site a gradient or an asymmetry that the structure's symmetry forbids. Where it makes a site's atoms differ, the largest is given.", "The remaining notes are on the crystal's structure and ground state.", "r²SCAN can choose the wrong magnetic order, or give one to a crystal that really has none."], "caution": "Some of these results are doubtful; see the notes after them.", "values": {"sites": {"Ag": {"Vzz_1e21_V_per_m2": 6.44, "asymmetry": 0.68, "Vzz_axis": "along c"}, "Pd": {"Vzz_1e21_V_per_m2": null}, "Sn": {"Vzz_1e21_V_per_m2": -10.6, "asymmetry": 0.79}, "F1": {"Vzz_1e21_V_per_m2": 16.4, "asymmetry": 0.21}, "F2": {"Vzz_1e21_V_per_m2": 8.45, "asymmetry": 0.9}, "F3": {"Vzz_1e21_V_per_m2": 17.5, "asymmetry": 0.07}, "F4": {"Vzz_1e21_V_per_m2": 16.0, "asymmetry": 0.01}, "F5": {"Vzz_1e21_V_per_m2": 14.4, "asymmetry": 0.18}}}, "structure": {"cell": {"a": 9.207, "b": 6.917, "c": 7.738, "beta": 114.21}, "sites": [["Ag", "2a", 0, 0, 0], ["Pd", "2c", 0, 0, 0.5], ["Sn", "4i", 0.491, 0, 0.7629], ["F", "2d", 0, 0.5, 0.5], ["F", "4g", 0, 0.336, 0], ["F", "4i", 0.2587, 0, 0.666], ["F", "4i", 0.2802, 0, 0.1246], ["F", "8j", 0.0234, 0.215, 0.3084]], "relaxed_in": "r²SCAN", "starting_structure": "a calculated one from the Open Quantum Materials Database"}, "ground_state": {"method": "r²SCAN", "program": "dft", "energy_above_hull_meV_per_atom": 23, "magnetic_order": "antiferromagnetic"}, "notes_on_the_results": {"notes": ["In 10²¹ V/m², Vzz comes out as +3.56 (asymmetry 0.22) at Pd. That isn't given as a value, since it's what is left of large parts that cancel, on which our codes have disagreed.", "By Löwdin's projections, Ag's d orbitals hold 9.94 electrons, and dxy + dx²−y² − (dxz + dyz)/2 − dz² is −0.02, with z along the axis of Vzz. These counts move charge from anions to cations, so they compare only between sites with like neighbours, and to about 0.03 electron. A positive imbalance makes Vzz more positive, but uneven p orbitals, which aren't counted, often outweigh it.", "Where the asymmetry is near 1, Vzz's sign and axis say little.", "The remaining notes are on the crystal's structure and ground state.", "Without a U, the gap in r²SCAN of a compound with moments on an open d shell can be several times too narrow."]}, "run_times": {"this_property": ["r²SCAN single point with electric field gradients (30 atoms, 96 k-points, spin-polarised): 29 s on 16 vCPUs (AMD EPYC).", "r²SCAN single point (30 atoms, 96 k-points, spin-polarised): 37 s on 16 vCPUs (AMD EPYC).", "Together these used 18 vCPU-minutes."]}}